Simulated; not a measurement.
{"step": "Rh(acac)(cod)* → Rh(cyclo[CH2CH2CHCHCH2CHCHCH])(acac)* + H*", "covered_by": "Si*, 8 in the cell, or 4.5 a nm²", "abbreviations": {"acac": "acetylacetonate, C5H7O2", "cod": "1,5-cyclooctadiene, C8H12"}, "face": "Rh(211)", "about": "Part of a network of reactions for the thermal atomic layer deposition of Rh on itself. The slab was cut from the crystal at rev-vdW-DF2's lattice (a = 3.811 Å), and is 8.4 Å thick, with its lowest 50% of atoms held. It has (111) terraces three atoms wide, between (100) steps. In rev-vdW-DF2's tests of this slab with Cl, CO and an adatom, a finer k-mesh than the energies' moved an energy of adsorption by up to 0.02 eV (1.3%), a wider cell (where the site was the same) by 0.006 eV (0.4%), and more held layers by 0.03 eV (1.7%), where the percentages are of those energies' mean size. The clean slab has no moment in rev-vdW-DF2, but r²SCAN+rVV10 has a magnetic state that is 2 meV an atom lower, which isn't used.", "method": "Plane-wave PAW DFT in our DFT code. rev-vdW-DF2 made the structures and vibrations, from starts that learned potentials proposed, and r²SCAN+rVV10, optB88-vdW and RPBE are single points on those structures. optB88-vdW is close kin to rev-vdW-DF2, so their agreement shows little. RPBE has no dispersion, so it binds large fragments too weakly, to the slab and to each other. A star marks what is adsorbed. Energies are electronic, with no zero-point energy unless they say so. PET-MAD ran with D3 dispersion. The slab is Rh120, with its lowest 60 atoms held, in a cell of 1.78 nm² by 27.5 Å, with a dipole correction. Its k-mesh is 2×2 shifted for structures and 2×2 shifted for energies, which are extrapolated from a Gaussian smearing of 0.2 eV. Each energy had a search for lower electronic states. rev-vdW-DF2's also tested for a magnet, and the other methods have spin only where it found one. In a bond or a structure the slab's atoms are marked (s) and the layer's (l), and z is from the slab's highest atom under the layer alone. Atoms count as bonded within 1.22 times the sum of their covalent radii plus 0.1 Å, and hollows of different stacking aren't told apart. Wavenumbers are with the slab held still, so by the reduced mass the stretch of a bond to one of its atoms is too low, by up to about half where that atom is much the lighter. The layer is held still too, so the stretch of a heavy atom's bond to one of its light atoms can be several times too low. The layer serves as the surface. Its atoms stay near their places in the lowest arrangement found in which all touch the slab, and none of the slab's moves by over about 1.8 Å. Each energy is taken against that layer alone. Whatever the equation names is added to the whole layer. Whether such a layer would form, or last at a process's temperature, isn't tested here. Each reactant and product is at its lowest found, in a cell of its own with the whole layer.", "the_layer_alone_in_rev-vdW-DF2": {"copies_by_their_bonds": {"Si to 5 Rh": 8}, "contacts_of_bonding_length_between_copies": {"Si–Si": 6}}, "search": "The learned potential PET-MAD began 18 scans and 40 guesses with the bonds half made, and refined the lowest. DFT tried 2 of its lowest paths, and a lower one may exist. Moves between sites are taken to be faster than the step.", "known_errors": ["Against 15 barriers of small molecules on Ru, Rh, Ir and NiAl, derived from measurements (three are those of functionals that match molecular beams, one of them RPBE), the mean absolute error was 0.41 eV (46% of the mean size) in rev-vdW-DF2, 0.50 (55%) in r²SCAN+rVV10, 0.35 (39%) in optB88-vdW and 0.16 (18%) in RPBE. On average rev-vdW-DF2 put the 7 from the gas 0.56 eV (77%) too low, the 5 splittings on the surface 0.29 eV (31%) too low and the 3 recombinations 0.28 eV (22%) too high. In rev-vdW-DF2, 29 differences between them of over 0.2 eV (0.87 on average) were 58% off, and 86% had the right sign. So rev-vdW-DF2 missed our pass mark (0.2 eV and 25%, with differences under 50% off and 85% right in sign). RPBE met it. Trends between faces are barely tested. No measured case had a halogen, a precursor or a large ligand, or was on Mo or a silicide.", "In all 26 whole reactions that were checked against tabulated enthalpies (of metal halides, carbonyls and RuO₄), all four methods put the way from the gaseous precursor to the film too far uphill, by a mean 1.6 to 1.9 eV a molecule (47% to 57% of the mean size). Their spread doesn't show this error, and how it's shared among the steps is unknown.", "That check is of clean faces. Among spectators only two values were checked, water's binding among O on Ru and CO's barrier to burning among O on Rh (with 0.44 of a layer, against the measured 0.5), and the mean absolute error was 0.18 eV (20% of the mean size) in rev-vdW-DF2, 0.33 (37%) in r²SCAN+rVV10, 0.18 (21%) in optB88-vdW and 0.27 (30%) in RPBE. These are too few for a pass.", "A lower arrangement may exist. A fragment that is no step's reactant has seldom had such a start.", "Of 161 random states and tops on covered faces, a search twice as long from another seed found one lower by over 0.1 eV for 29 (18%), by 1.12 eV at most, and only a higher one for 25. It found one for 1 of the 2 that had none.", "In 14 random cases with no spin in the narrower cells, VASP's r²SCAN+rVV10 gave the saddles' heights over their two ends within 0.008 eV of this program's on average (1.0% of their mean size), and 0.04 eV at worst."], "outcome": "The top is a saddle that was converged on DFT's forces, with a negative curvature along its mode. DFT relaxations from its two sides gave the structures before and after it. Those could stop at 0.05 eV/Å, so either may be a shelf and no true minimum.", "top_above_the_reactants_eV": {"covered": {"rev-vdW-DF2": 0.93, "r²SCAN+rVV10": 1.01, "optB88-vdW": 1.09, "RPBE": 1.65, "range": "0.72 eV, 62% of their mean size (0.16 eV without RPBE)"}, "clean": {"rev-vdW-DF2": 0.4, "r²SCAN+rVV10": 0.38, "optB88-vdW": 0.51, "RPBE": 0.5}}, "top_above_the_free_molecule_eV": {"covered": {"rev-vdW-DF2": -2.26, "r²SCAN+rVV10": -3.01, "optB88-vdW": -2.11, "RPBE": 1.45, "range": "4.46 eV, 202% of their mean size (0.90 eV without RPBE)", "signs": "differ, but only by RPBE's"}, "clean": {"rev-vdW-DF2": -3.11, "r²SCAN+rVV10": -3.87, "optB88-vdW": -2.95, "RPBE": 0.34}}, "rise_of_the_top_from_the_clean_face_eV": {"rev-vdW-DF2": 0.85, "r²SCAN+rVV10": 0.86, "optB88-vdW": 0.84, "RPBE": 1.1, "range": "0.26 eV, 28% of their mean size (0.02 eV without RPBE)", "signs": "agree"}, "rates": {"about": "By transition-state theory, at kT/h over the highest in free energy of the top and the two sides, with no tunnelling, diffusion or count of equivalent paths. Where two fragments meet, a constant is per site, and is to be multiplied by both coverages. The adsorbate's atoms vibrate harmonically on a rigid slab, with imaginary modes and those under 50 cm⁻¹ raised to that, which understates the entropy of what is loosely bound. They leave out the layer's own vibrations and the entropy of its arrangements. The products apart have no energy here, so no rise to them is counted.", "°C": [200, 300, 400], "forward": {"rev-vdW-DF2_zero_point_change_to_the_top_eV": -0.23, "rev-vdW-DF2_prefactor_over_the_top_at_300_°C_per_s": "2.4e+12", "log10_rate_constant_per_s": {"rev-vdW-DF2": [4.7, 6.1, 7.1], "r²SCAN+rVV10": [3.9, 5.5, 6.6], "optB88-vdW": [3.1, 4.8, 6.0], "RPBE": [-2.8, -0.1, 1.8], "range": [7.5, 6.2, 5.3], "range_without_RPBE": [1.6, 1.3, 1.1]}}, "from_the_gas": {"about": "Of an ideal gas that is trapped at every collision, and then either leaves or takes this step, on 15 sites a nm².", "collisions_per_site_and_s_at_10_Pa": [4600.0, 4200.0, 3800.0], "log10_chance_per_collision": {"rev-vdW-DF2": [0.0, 0.0, 0.0], "r²SCAN+rVV10": [0.0, 0.0, 0.0], "optB88-vdW": [0.0, 0.0, 0.0], "RPBE": [-21.0, -18.7, -17.0], "range": [21.0, 18.7, 17.0], "range_without_RPBE": [0.0, 0.0, 0.0]}}}, "in_rev-vdW-DF2": {"apart": {"Rh(acac)(cod)*": "Rh to 2 Si; C to 1 Rh (×3); O to 1 Si (×2)"}, "along_the_path": {"before": {"eV_against_the_top_on_the_structures_mesh": -0.57, "parting_C20–H21_Å": 1.1, "bonded": "Rh to 3 Rh and 1 Si; C to 1 Rh (×5); O to 1 Si; O to 1 Rh; H to 1 Rh"}, "top": {"eV_against_the_top_on_the_structures_mesh": 0.0, "parting_C20–H21_Å": 1.36, "bonded": "Rh to 2 Rh and 1 Si; C to 1 Rh (×5); O to 1 Si; O to 1 Rh; H to 1 Rh (×2)"}, "after": {"eV_against_the_top_on_the_structures_mesh": -0.75, "parting_C20–H21_Å": 2.52, "bonded": "Rh to 2 Rh and 1 Si; C to 1 Rh (×5); O to 1 Si; O to 1 Rh; H to 1 Rh; H to 3 Rh"}}, "at_the_top": {"bonds_to_the_slab_Å": {"Rh1–Si(l)": [2.4], "Rh1–Rh(s)": [2.61, 2.88], "C6–Rh(s)": [2.12], "O7–Si(l)": [1.68], "C8–Rh(s)": [2.21], "O15–Rh(s)": [2.11], "C16–Rh(s)": [2.27], "H17–Rh(s)": [1.79], "C18–Rh(s)": [2.16], "C20–Rh(s)": [2.33], "H21–Rh(s)": [1.73]}, "own_bonds_Å": {"C2–C6": 1.52, "C6–O7": 1.45, "C6–C8": 1.5, "C8–C10": 1.42, "C10–C11": 1.5, "Rh1–O15": 2.25, "C10–O15": 1.31, "Rh1–C16": 2.06, "C16–H17": 1.2, "C16–C18": 1.48, "C18–C20": 1.45, "C20–H21": 1.36, "C20–C23": 1.53, "Rh1–C26": 2.17, "C23–C26": 1.52, "Rh1–C28": 2.19, "C26–C28": 1.41, "C28–C30": 1.52, "C16–C33": 1.54, "C30–C33": 1.53}, "bader_charge_e": -1.17, "bader_charges_e": {"Rh1": 0.24, "C2": 0.01, "C6": 0.36, "O7": -1.29, "C8": -0.1, "C10": 0.66, "C11": 0.01, "O15": -1.1, "C16": -0.14, "C18": -0.09, "C20": -0.06, "C23": 0.05, "C26": -0.09, "C28": -0.08, "C30": 0.06, "C33": 0.06}, "work_function_eV": {"the_layer_alone": 5.2, "with_it": 4.11}, "wavenumbers_cm-1": "378i 56 85 94 106 113 127 135 140 170 181 190 195 230 236 248 270 287 292 307 314 346 363 370 398 406 439 458 467 496 530 562 572 579 595 661 663 729 751 756 776 797 817 847 854 876 885 913 921 935 960 982 985 989 995 1020 1034 1047 1094 1120 1142 1173 1179 1182 1199 1207 1214 1269 1290 1296 1314 1323 1336 1338 1347 1370 1372 1392 1404 1409 1411 1421 1431 1444 1452 1517 1577 1867 2799 2886 2896 2900 2909 2919 2945 2955 2956 2963 2983 2984 2997 3007 3040 3045 3081", "structure_Å": "Rh1 0.00 0.00 1.66; C2 4.03 -3.95 2.23; H3 3.82 -3.82 3.31; H4 3.68 -4.94 1.92; H5 5.13 -3.92 2.12; C6 3.35 -2.82 1.47; O7 1.93 -2.93 1.75; C8 3.99 -1.52 1.88; H9 4.77 -1.62 2.65; C10 3.31 -0.28 1.88; C11 3.69 0.83 2.83; H12 3.02 0.79 3.70; H13 3.55 1.81 2.35; H14 4.73 0.73 3.17; O15 2.20 -0.13 1.20; C16 -2.01 -0.03 2.11; H17 -2.82 0.50 1.39; C18 -2.40 -1.46 2.07; H19 -3.47 -1.65 1.91; C20 -1.65 -2.56 2.64; H21 -1.19 -3.36 1.65; H22 -2.31 -3.38 2.97; C23 -0.48 -2.35 3.62; H24 -0.94 -2.33 4.62; H25 0.15 -3.25 3.59; C26 0.42 -1.14 3.45; H27 1.48 -1.39 3.39; C28 0.08 0.17 3.84; H29 0.89 0.87 4.05; C30 -1.27 0.51 4.45; H31 -1.18 1.35 5.14; H32 -1.63 -0.36 5.04; C33 -2.28 0.84 3.35; H34 -3.33 0.71 3.69; H35 -2.16 1.89 3.04; Rh(s) -1.31 -2.22 0.36; Rh(s) -1.86 0.44 -0.12; Si(l) 0.04 2.06 0.44; Rh(s) 3.43 -2.72 -0.64; Si(l) 0.98 -3.01 0.37; Rh(s) 5.25 -0.86 0.18; Rh(s) 2.82 -0.02 -0.81"}}, "notes": ["Rh(acac)(cod)* is bound differently on the clean face (Rh to 5 Rh; C to 1 Rh (×4); O to 1 Rh (×2); H to 1 Rh), so the two faces' values are of unlike states.", "Rh(acac)(cod)* is taken as it lands from the gas, with no full bond from its Rh to the slab. A form with one may be much lower, and may be the one in which it lands on another face."], "run_times": ["a search for a fragment's layers with the learned potential PET-MAD (162 atoms): 6,352 s on 16 vCPUs (Intel Xeon).", "anneals by molecular dynamics, and relaxations with a learned potential, and not DFT (128 atoms): 90 s on one shared H100.", "relaxations with a learned potential, and not DFT (128 atoms): 1 s on one shared H100.", "rev-vdW-DF2 relaxation of a slab in our DFT code, 4 runs (128 atoms): 144 to 336 s each on 16 vCPUs (AMD EPYC, Intel Xeon).", "rev-vdW-DF2 single point on a slab in our DFT code, with a search for lower electronic states, 4 runs (128 to 163 atoms): 108 to 874 s each on 16 vCPUs (AMD EPYC).", "a search for a fragment's poses with the learned potential PET-MAD (163 atoms): 2,866 s on 16 vCPUs (AMD EPYC).", "a search for a step's saddles with the learned potential PET-MAD (163 atoms): 2,226 s on 16 vCPUs (Intel Xeon).", "rev-vdW-DF2 search for a saddle and its ends in our DFT code, with the learned potential PET-MAD choosing the steps (163 atoms): 2,635 s on 16 vCPUs (AMD EPYC).", "r²SCAN+rVV10 single point on a slab in our DFT code, with a search for lower electronic states, 2 runs (128 to 163 atoms): 305 to 537 s each on 16 vCPUs (AMD EPYC, Intel Xeon).", "optB88-vdW single point on a slab in our DFT code, with a search for lower electronic states, 2 runs (128 to 163 atoms): 135 to 168 s each on 16 vCPUs (AMD EPYC, Intel Xeon).", "RPBE single point on a slab in our DFT code, with a search for lower electronic states, 2 runs (128 to 163 atoms): 199 to 273 s each on 16 vCPUs (Intel Xeon).", "rev-vdW-DF2 force constants of an adsorbate by finite differences in our DFT code, 6 runs (163 atoms): 1,834 to 3,860 s each on 16 vCPUs (AMD EPYC, Intel Xeon)."]}